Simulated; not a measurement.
{"formula": "Ba2SmInTe5", "space_group": "Cmc2_1", "property": "relaxed structure and ground state", "method": {"name": "r²SCAN+D3", "program": "our DFT code", "in_general": "The crystal is relaxed with density functional theory in our DFT code, a plane-wave PAW code, using r²SCAN+D3, with spin. That is r²SCAN, a meta-GGA functional, with the D3(BJ) correction for dispersion forces. DFT starts from a learned potential's guess (PET-MAD or PET-OMat) where that lies near the starting structure, and from the starting structure too where the guess goes far. A few collinear magnetic orders are tried wherever a moment survives, and the relaxation keeps the starting symmetry unless such an order lowers it. All this is at 0 K, for perfectly ordered crystals, without zero-point energy, spin–orbit coupling or a Hubbard U. D3 adds an attraction between pairs of atoms, whose strength goes by their elements and their numbers of neighbours. It is used with Becke–Johnson damping and without its three-body term. D4 has one, but its pair terms differ too, since they depend on charges and have other fitted numbers. In the binding between layers, chains or molecules, that difference outweighed the triples in about half of 38 crystals that we compared. For some elements the pairs' strength can change abruptly with the number of neighbours, which put steps of up to 75 meV per atom in the energies of their measured crystals as we scaled the cells. Such steps turned up with Cr, Mn, Fe, Co, Ni, Ge, Mo, Tc, Ru, Pd, In, Sn, W, Re, Tl and Pb, though seldom with some of them.", "caveats": ["Sm's empty 4f level may really lie below the conduction band, and narrow the gap.", "Holding 4f in the core leaves false steps in formation energy. Beyond La's own error against measurement, our sesquioxides in plain r²SCAN are bound too weakly by 0.4 eV for each Pr, 0.25 for Nd and 0.1 for Sm, and too strongly by up to 0.1 for Tb to Er and 0.2 for Tm.", "The steps are smaller in alloys. The energy above competing phases mostly cancels these steps. A frozen 4f shell overstates the lanthanides' contraction. In our r²SCAN tests against measured cells, insulators' volumes were typically 2% too large with Pr or Nd and 1 to 2% too small with Dy to Tm, against 0.5% too large with Y, La or Lu.", "Spin–orbit coupling, which is left out, may narrow this gap. In our tests on 257 tellurides, pooled over methods from PBE and r²SCAN to hybrids and G₀W₀, it took 0.2 eV off the gap in the median, and up to 0.6.", "Our PAW files hold the 4f electrons of Sm in the core, as those of a trivalent ion, so its 4f moments and levels are left out unless a method treats that shell by name."]}, "notes": ["Sm is calculated as trivalent, with its 4f electrons held in the core, so their moment and levels are left out. Its PAW file is pslibrary's, regenerated by Quantum ESPRESSO 7.5's atomic code with an added f projector that was set by agreement with VASP.", "Holding 4f in the core leaves false steps in formation energy. Beyond La's own error against measurement, our sesquioxides in plain r²SCAN are bound too weakly by 0.4 eV for each Pr, 0.25 for Nd and 0.1 for Sm, and too strongly by up to 0.1 for Tb to Er and 0.2 for Tm. Gd's and Lu's, with 4f in the valence, are 0.15 and 0.2 too weak on that scale. The steps are smaller in alloys. The energy above competing phases mostly cancels these steps. A frozen 4f shell overstates the lanthanides' contraction. In our r²SCAN tests against measured cells, insulators' volumes were typically 2% too large with Pr or Nd and 1 to 2% too small with Dy to Tm, against 0.5% too large with Y, La or Lu. Sm's empty 4f level may really lie below the conduction band, and narrow the gap.", "The dispersion term of r²SCAN+D3 can change abruptly with an atom's number of neighbours. As we scaled measured crystals' cells, this put steps of up to 5 meV per atom in the energies of some with In. We didn't check this crystal or its elements' references for such a step. One could make its cell and energy wrong."], "structure": {"cell": {"a": 4.57, "b": 20.339, "c": 14.207}, "sites": [["Ba", "4a", 0, 0.1185, 0], ["Ba", "4a", 0, 0.1292, 0.3653], ["Sm", "4a", 0, 0.2091, 0.6641], ["In", "4a", 0, 0.4436, 0.2481], ["Te", "4a", 0, 0.0475, 0.6316], ["Te", "4a", 0, 0.2922, 0.0176], ["Te", "4a", 0, 0.3107, 0.3197], ["Te", "4a", 0, 0.3578, 0.6806], ["Te", "4a", 0, 0.496, 0.9199]], "relaxed_in": "r²SCAN+D3", "starting_structure": "a measured one from the Crystallography Open Database", "before_relaxation": {"space_group": "Cmc2_1", "cell": {"a": 4.535, "b": 20.151, "c": 14.086}, "sites": [["Ba", "4a", 0, 0.1184, 0], ["Ba", "4a", 0, 0.1293, 0.3657], ["Sm", "4a", 0, 0.2089, 0.6646], ["In", "4a", 0, 0.444, 0.2475], ["Te", "4a", 0, 0.0476, 0.631], ["Te", "4a", 0, 0.2924, 0.0178], ["Te", "4a", 0, 0.3107, 0.3205], ["Te", "4a", 0, 0.3584, 0.6809], ["Te", "4a", 0, 0.496, 0.9199]]}}, "values": {"volume_Å3_per_atom": 36.68, "density_g_per_cm3": 5.92, "band_gap_eV": 1.04, "least_direct_gap_eV": 1.04, "magnetic_order_without_4f_moments": "none"}, "measured": ["Measured at 153 K: a = 4.535 Å, b = 20.151 Å and c = 14.086 Å (Yin et al., Inorganic Chemistry, 2012; COD 4330902). The relaxed volume is 2.6% larger. In the measured cell, the relaxed fractional coordinates put every atom within 0.02 Å of its measured place."], "notes_on_the_results": {"notes": ["Relaxed Ba₂SmInTe₅: space group Cmc2_1, 18 atoms in the primitive cell, 36.68 Å³ per atom, 5.92 g/cm³", "Neighbours: Ba1 and Ba2 have 8 Te at 3.47 to 4.13 Å [more Te from 4.89 Å]. Sm has 6 Te at 3.03 to 3.32 Å [SmTe₆ octahedron, angles 84 to 95°]. In has 4 Te (1 at 2.73, 2 at 2.83 and 1 at 2.89 Å) [InTe₄, with angles of 96, 105, 108 and 120°]. Te1 has 2 In at 2.83 Å (108° apart), 1 Sm at 3.32 Å and 2 Ba at 3.86 and 4.13 Å. Te2 has 2 Sm at 3.09 Å (95° apart) and 3 Ba (2 at 3.53 and 1 at 3.54 Å). Te3 has 1 In at 2.89 Å, 2 Sm at 3.21 Å and 3 Ba (2 at 3.72 and 1 at 3.75 Å). Te4 has 1 Sm at 3.03 Å and 4 Ba (2 at 3.47 and 2 at 3.49 Å). Te5 has 1 In at 2.73 Å and 4 Ba (2 at 3.51 and 2 at 3.57 Å).", "Formation energy: −1.585 eV per atom, from bcc Ba (space group Im-3m), rhombohedral Sm (space group R-3m), fcc In (space group Fm-3m, not its usual form) and trigonal Te (space group P3_121).", "Magnetism: no moments survive from a start with parallel spins. Sm's 4f moment is left out, since its 4f electrons are held in the core.", "Band gap (r²SCAN+D3): 1.04 eV, direct, at Γ. Spin–orbit coupling, which is left out, may narrow this gap. In our tests on 257 tellurides, pooled over methods from PBE and r²SCAN to hybrids and G₀W₀, it took 0.2 eV off the gap in the median, and up to 0.6."]}, "run_times": {"this_calculation": ["The learned potential PET-OMat, first guess at the structure, which DFT may not use (18 atoms): 9 s on 4 vCPUs (AMD EPYC).", "Our DFT code, r²SCAN+D3 single point (18 atoms, 20 k-points, spin-polarised): 1.9 min on 4 vCPUs (AMD EPYC).", "Our DFT code, r²SCAN+D3 relaxation, 2 runs (18 atoms): 19 s (20 k-points, 7 steps) and 40 s (81 k-points, 4 steps) on 16 vCPUs (AMD EPYC).", "Our DFT code, r²SCAN+D3 single point with band energies (18 atoms, 20 k-points, bands at 26 k-points): 13 s on 16 vCPUs (AMD EPYC).", "Our DFT code, r²SCAN+D3 single point with band energies (18 atoms, 20 k-points, bands at 4 k-points): 71 s on 4 vCPUs (AMD EPYC).", "s-dftd3, D3 dispersion energies at several volumes (18 atoms): 1 s on 4 vCPUs (AMD EPYC).", "Together these used 32 vCPU-minutes."]}}